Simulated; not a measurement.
{"formula": "NiPt5Ga2", "space_group": "Pbam", "property": "relaxed structure and formation energy", "method": {"name": "r²SCAN", "program": "our DFT code", "known_error": "On magnetic metals in our tests, it missed measured formation enthalpies by 0.08 eV per atom and volumes by 2% on average. Its competing phases and elements may have used any of our builds. Put on one zero, their energies agreed within 0.13 meV per atom in nine of ten, but about one magnetic run in fifty ended in another state."}, "notes": ["A learned potential took the relaxation's first steps, and DFT finished it. No distortion of lower symmetry was looked for, except any that an order of spins or orbitals brings, so the crystal may be unstable against one.", "The values with spin–orbit coupling rest on a further run, with no atom moved and the spins started along c. All the others leave it out. In our tests on six compounds, our DFT code and VASP differed by 0.01 eV per atom on average in the coupling's effect on the formation energy.", "The hull is built from a list of measured and predicted phases of these elements, in the same method. Most of those were relaxed by a learned potential and then loosely by DFT, which in a few left the potential's cell as it was.", "In our tests the cohesive energies of 22 transition metals missed by 0.4 eV per atom on average, and a compound carries its elements' errors in proportion.", "The states at the Fermi level are averaged over about 0.1 eV.", "A label such as Pt1 counts that element's sites, in the structure's order.", "The formation energy is relative to ferromagnetic fcc Ni, fcc Pt and α-Ga.", "Our list of phases has no other structure of this formula, so none was compared.", "r²SCAN can give a metal moments that are too large, or that the real one lacks, and can choose the wrong order."], "structure": {"cell": {"a": 5.443, "b": 10.865, "c": 3.896}, "sites": [["Ni", "2a", 0, 0, 0], ["Pt", "2c", 0, 0.5, 0], ["Pt", "4g", 0.0406, 0.2386, 0], ["Pt", "4h", 0.2293, 0.8838, 0.5], ["Ga", "4h", 0.2306, 0.6259, 0.5]], "relaxed_in": "r²SCAN", "before_relaxation": {"source": "a calculated one from the Alexandria database", "space_group": "Pbam", "cell": {"a": 5.494, "b": 10.943, "c": 3.937}, "sites": [["Ni", "2a", 0, 0, 0], ["Pt", "2c", 0, 0.5, 0], ["Pt", "4g", 0.0332, 0.2414, 0], ["Pt", "4h", 0.2303, 0.8833, 0.5], ["Ga", "4h", 0.2371, 0.6251, 0.5]]}}, "values": {"formation_energy_eV_per_atom": -0.462, "energy_above_hull_meV_per_atom": 12, "cohesive_energy_eV_per_atom": 5.3, "band_gap_eV": 0.0, "states_at_fermi_level_per_eV_per_atom": 0.45, "unenhanced_sommerfeld_coefficient_mJ_per_K2_per_mol_of_atoms": 1.06, "density_g_per_cm3": 16.92, "volume_Å3_per_atom": 14.4, "magnetic_order": "ferromagnetic", "kind_of_order_is_decided_in_this_method": true, "net_moment_μB_per_formula_unit": 1.4, "formation_energy_with_spin_orbit_eV_per_atom": -0.436, "band_gap_with_spin_orbit_eV": 0.0, "states_at_fermi_level_with_spin_orbit_per_eV_per_atom": 0.46, "dimensions_of_bonding": 3, "is_polar": false, "nearest_neighbours_Å": {"Ni–Pt": 2.6, "Pt–Ga": 2.62}, "neighbours": {"Ni": "8 Pt (2 at 2.60, 4 at 2.64 and 2 at 2.72 Å) and 4 Ga at 2.80 Å [cuboctahedron]", "Pt1": "4 Ga at 2.69 Å, 2 Ni at 2.72 Å and 6 Pt (4 at 2.75 and 2 at 2.85 Å) [cuboctahedron]", "Pt2": "1 Ni at 2.60 Å, 4 Ga (2 at 2.62 and 2 at 2.85 Å) and 7 Pt at 2.73 to 2.85 Å [cuboctahedron]", "Pt3": "2 Ni at 2.64 Å, 4 Ga at 2.64 to 2.80 Å and 6 Pt (2 at 2.75, 2 at 2.78 and 2 at 2.80 Å) [cuboctahedron]", "Ga": "10 Pt at 2.62 to 2.85 Å and 2 Ni at 2.80 Å [cuboctahedron]"}, "shortest_distances_of_other_pairs_Å": {"Ga–Ga": 3.71, "Ni–Ni": 3.9}, "lowest_mixture_of_other_formulas": [{"formula": "Pt3Ga", "space_group": "P4/mbm", "share_of_atoms": 0.5, "formation_energy_eV_per_atom": -0.48, "structure_is_from": "the Materials Project"}, {"formula": "Pt2NiGa", "space_group": "P4/mmm", "share_of_atoms": 0.5, "formation_energy_eV_per_atom": -0.468, "structure_is_from": "OQMD"}], "energy_above_that_mixture_meV_per_atom": 12}, "notes_on_the_results": {"notes": ["The relaxed crystal is itself among the listed phases, one from Alexandria."]}, "run_times": {"relaxation_and_ground_state": ["The learned potential PET-OMat, first guess at the structure, which DFT may not use (16 atoms): 9 s on 4 vCPUs (AMD EPYC).", "Our DFT code, r²SCAN single point, 2 runs (16 atoms): 34 s (192 k-points, light settings) and 37 s (48 k-points, spin-polarised) on 4 vCPUs (Intel Xeon).", "Our DFT code, r²SCAN single point, 13 runs (spin-polarised): from 20 s (16 atoms, 192 k-points, light settings) to 2.8 min (32 atoms, 220 k-points) on 16 vCPUs, summing to 14 min.", "Our DFT code, r²SCAN relaxation, 2 runs (spin-polarised): 62 s (16 atoms, 180 k-points, 6 steps) and 3.6 min (32 atoms, 220 k-points, 5 steps) on 16 vCPUs (Intel Xeon).", "Our DFT code, r²SCAN single point with band energies (16 atoms, 440 k-points, bands at 195 k-points, spin-polarised): 2.8 min on 16 vCPUs (Intel Xeon).", "Our DFT code, r²SCAN single point with density of states (16 atoms, 108 k-points, 864-point k-mesh for the density of states, spin-polarised): 42 s on 16 vCPUs (Intel Xeon).", "Our DFT code, r²SCAN+SOC single point with density of states (16 atoms, 108 k-points, 864-point k-mesh for the density of states): 4.0 min on 16 vCPUs (Intel Xeon).", "Together these used 7.1 vCPU-hours."]}}